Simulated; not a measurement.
{"film": "NbSi2", "face": "NbSi₂(10-12)", "precursor": "NbCp(CO)4", "co_reactants": ["SiCl4", "H2"], "abbreviations": {"CpH": "cyclopentadiene, C5H6", "Cp": "cyclopentadienyl, C5H5"}, "about": "A calculated cycle of thermal atomic layer deposition (ALD), in growth on one face of the film itself, so it says nothing of nucleation on another material. Its values are calculated, and use a measurement only where they say so. The precursor and the process may never have been tried, and volatility wasn't calculated. * marks an adsorbed species, (g) a gas and (s) a solid. Formulas show which atoms are joined, and no multiple bonds.", "caveat": "In rev-vdW-DF2's tests of this slab with Cl, CO and an adatom, a finer k-mesh than the energies' moved an energy of adsorption by up to 0.006 eV (0.5%), a wider cell (where the site was the same) by 0.01 eV (1.0%), and more held layers by 0.03 eV (2.5%), where the percentages are of those energies' mean size.", "series": ["Thermal ALD on NbSi₂(10-12) with SiCl4 and then H2, in which the metal's precursor changes", "Thermal ALD on NbSi₂(10-12) from NbCp(CO)4, in which the co-reactant changes", "Thermal ALD from NbCp(CO)4 and SiCl4 and then H2, in which the film or its face changes"], "conditions": "NbCp(CO)4 at 10 Pa for 2 s, then SiCl4 at 100 Pa for 10 s, then H2 at 100 Pa for 10 s, each followed by 5 s in vacuum.", "method": {"slab": "The slab was cut from the crystal at rev-vdW-DF2's lattice (a = 4.810, c = 6.607 Å), and is 7.6 Å thick, with its lowest 52% of atoms held and Si outermost. In rev-vdW-DF2 it had the lowest surface energy, by only 1 to 3%, of 24 endings of 6 low-index faces that aren't polar, each in its smallest cell, at chemical potentials midway between those of the film's equilibria with its two neighbouring solids.", "dft": "Plane-wave PAW DFT in our DFT code. Each adsorbed fragment and each step was calculated alone on a slab about 11 to 14 Å wide. Learned potentials proposed poses and paths, and rev-vdW-DF2 gave the structures and the adsorbates' harmonic vibrations. r²SCAN+rVV10, optB88-vdW and RPBE are single points on those. optB88-vdW is close kin to rev-vdW-DF2, so their agreement shows little. RPBE has no dispersion, and can leave a molecule unbound on those structures, which acts as a false barrier to its landing, so its kinetics means little for bulky precursors.", "network": "The steps were listed by rule: the loss of each ligand, the scissions of small fragments, chosen transfers of H and of ligands, and the ways to volatile products. A step outside that list may be faster. A metal complex or silane that any of our cycles doses is taken only in the pose in which it lands, even where a step makes it on the face. Some have a form that is lower by 0.2 to about 2 eV, so such a step can be far too slow. A larger ligand breaks down only by the one or two routes that a rough search with the learned potential PET-MAD found easiest, and takes H in one order. That choice matters: for one Ru precursor, adding other cycles' carbon fragments cut the growth 7 to 600 times, and the precursor's own deposition thousands of times.", "rates": "Harmonic transition-state theory, on the adsorbates' own modes less a saddle's lowest, with those under 50 cm⁻¹ raised to that, and ideal gases with their full entropy. There's no tunnelling, and equivalent paths count once. Diffusion and a molecule's landing in its adsorbed state are assumed to have no barrier. An atom joins or leaves a solid, with no barrier, as a bare adatom. On a flat face a lone one usually lies well above the solid, so the last ligand may leave more easily at a real step or island. A metal atom can also do so with one of the face's O, as at a kink, and in a further run with one halogen. Either can give etching, which may or may not be real. Where DFT's layers of a compound film's own elements, or of Al or Zn, gather into islands, atoms also pass straight between those and the solids, which can speed etching as well as growth, though a step's values are a lone adatom's. Other atoms first have to leave theirs.", "simulation": "Our own mean-field rate equations, with 15 sites a nm² and nothing fitted to measurements, ran from the clean face for up to 100 cycles. Residues can go on building up for thousands, so even a growth that isn't marked as still changing may later fall, or stop. By-products never return, one with a metal, Si or B but no C or H leaves no faster than its vapour pressure in that functional allows (where it isn't also a reactant, and the calculated solids and 100 Pa of O2 can make it up; RPBE's is often many powers of ten above the others', and can give false etching), and the face keeps its structure. In a cycle, residues stay on top and block the face, and a solid that their chemical potentials favour is only noted. The precursor was also run by itself, on the steps that all its cycles on this face share, and once more with its metal's carbides, nitrides, oxides and phosphides free to grow and one atomic layer of the film within reach. Any carbon of its own can also become graphite, with no barrier, in a third such run, and in no other. In those three its own O, and its N except on a nitride, are crowded as its other fragments are. No other solid has a surface of its own, so the model can miss the growth of an oxide that ends a real window. The cycles ended sooner only where they repeated exactly, or were very slow to integrate. Any others are marked as still changing if their deposit varied by over 5% plus 0.005 atoms a nm² in the last 30, unless they swing. A swing's mean can depend on the time steps. The metal and each calculated compound of the film's two elements can grow, with no barrier to nucleation or to mixing, though a bare metal atom reaches a compound only through its pure solid, and one atomic layer of the earlier film can react in each cycle, or in the whole of a reactant's run by itself. Many windows rest on that depth. Si or B that nothing takes up stays adsorbed, so its dose limits itself by assumption. Bare foreign adatoms that are under 1e-20 a site name no solid, unless the face also holds islands of them, or bare carbon chains.", "crowding": "A fragment's binding weakens as in DFT's layers of it, or of one with the same two or more atoms other than H, and steeply beyond the densest, which a small cell can make too sharp for a large ligand. Any other, and NH3, is raised by the layer's spreading pressure times its van der Waals footprint, and if it's volatile by at most its binding. Any attraction in DFT's layers is left out, unless single atoms gather into islands. A gas with a calculated vapour pressure counts as volatile above 1e-4 Pa, a sharp switch that can itself start or stop the growth. Only this cycle's own layers lend their curves, so another cycle on this face may crowd the same fragment differently. A molecule that may lie on top of the layer takes almost no room, so one that evaporates slowly can pile up past a layer. A metal complex's saddle is raised as its reactants are, and any other by the mean of its two sides. There are no hydrogen bonds between unlike species, so NH3 and H2O are hindered too much. In 5678 of our rev-vdW-DF2 calculations of a fragment or a saddle in a layer of another, made after this rule was chosen, the mean rise was 0.52 eV, and 0.80 eV by this rule, whose mean error was 0.50 eV (77% of the rises' mean size). 40% of those layers were of O, CO, Cl or F, and 75% on pure metals. A full layer can jam, since a step's products need their whole size in it, which can give a false lack of growth. Growth can be very sensitive to those sizes: making one residue 7% smaller cut one cycle's a hundredfold, and giving fragments that differ only in H their own sizes, in place of one, moved some onsets by over 200 K, in several functionals alike. The model also assumes that H crowds only H, that bare metal atoms crowd only each other, that a co-reactant's own O, N, halogen, Si, B, Al or Zn species crowd only each other (but for O beside a halide or oxide precursor), and that all the rest crowd each other. In DFT's layers those groups do crowd each other. The assumption stands in for a real layer's defects and for reactions on top of it, so the groups' amounts can add up to more than a real face holds. One further run has a single group. Where a layer was calculated in two cells, and its lone fragment binds more strongly in the wider one than in the narrower, that gain is left out, as is any smaller repulsion."}, "checks_against_measurements": ["This model missed our pass mark against published processes (70% of each outcome right, and temperatures within 50 K, better than guessing their median and 75% in order). So did an earlier version, whose cases guided its changes. It ran at its own doses, on flat faces, and is fitted to no case, but wasn't built blind to any. Growth counted, self-limited or not, at any temperature that the paper tried, unless one foreign solid stayed favoured. The figures are rev-vdW-DF2's. Its new cases are too few for a pass. Of 6 processes that grew the metal, it grew it in 3, but all of those are just old cases with one more dose. In 6 that grew an oxide or a nitride, it grew no metal, but nothing else either. For 7 precursors, its temperatures of decomposition were a mean 219 K from the published ones (42% of the absolute temperature; +162 K with its sign), or 120 K (23%; +40 K) if their carbon can become graphite, against 85 K for guessing their median. Many of the published ones are only upper bounds, and one is disputed. On the old cases, which are no test of the changes, it grew the metal in 19 of the 24 that did (RPBE in 4, and rev-vdW-DF2 in 2 if every adsorbate crowds every other), and wrongly in 3 of the 11 that didn't. It was off by 78 K (16%; +58 K) in 18 lowest reported temperatures of growth, against 47 K for guessing, and by 267 K (50%; +255 K) in 8 of decomposition, or 126 K (24%; +37 K) with graphite, against 86 K. Temperatures outside 50 to 650 °C count as those ends, and without graphite 9 of the 15 precursors didn't decompose below 650 °C. Most of the processes that grew the metal burn the ligands of Ru, Rh or Ir, and none confirms the model's growth from a chloride, or of a silicide or an aluminide.", "Against the tabulated enthalpies of 26 whole reactions of 12 precursors (halides, carbonyls and RuO₄), for each molecule of precursor, the mean absolute error was 1.57 eV (47% of the mean size) in rev-vdW-DF2, 1.59 (47%) in r²SCAN+rVV10, 1.94 (57%) in optB88-vdW and 1.76 (52%) in RPBE. Every one was too far uphill in every method, so the methods' spread doesn't show this error. VASP repeated three of them in all but RPBE, and was a further 0.05 to 0.36 eV uphill (2% to 13% of the error). In rev-vdW-DF2, 93 differences between them of over 0.3 eV (5.1 on average) were 15% off, and 95% had the right sign. So rev-vdW-DF2 missed our pass mark (0.5 eV and 15%). For 3 that burn two precursors' ligands, the mean absolute error was 5.53 eV (8.9% of the mean size) in rev-vdW-DF2, 4.46 (7.1%) in r²SCAN+rVV10, 5.67 (9.1%) in optB88-vdW and 4.88 (7.8%) in RPBE. So rev-vdW-DF2 missed our pass mark (the same).", "Against 15 barriers of small molecules on Ru, Rh, Ir and NiAl, derived from measurements (three are those of functionals that match molecular beams, one of them RPBE), the mean absolute error was 0.41 eV (46% of the mean size) in rev-vdW-DF2, 0.50 (55%) in r²SCAN+rVV10, 0.35 (39%) in optB88-vdW and 0.16 (18%) in RPBE. On average rev-vdW-DF2 put the 7 from the gas 0.56 eV (77%) too low, the 5 splittings on the surface 0.29 eV (31%) too low and the 3 recombinations 0.28 eV (22%) too high. In rev-vdW-DF2, 29 differences between them of over 0.2 eV (0.87 on average) were 58% off, and 86% had the right sign. So rev-vdW-DF2 missed our pass mark (0.2 eV and 25%, with differences under 50% off and 85% right in sign). RPBE met it. Trends between faces are barely tested. No measured case had a halogen, a precursor or a large ligand, or was on Mo or a silicide.", "Against 9 binding energies of H, O and small molecules on Ru, Rh and Ir, derived from measurements, the mean absolute error was 0.33 eV (29% of the mean size) in rev-vdW-DF2, 0.49 (43%) in r²SCAN+rVV10, 0.33 (29%) in optB88-vdW and 0.29 (25%) in RPBE. In rev-vdW-DF2, all of them were too strong. RPBE's error is mostly that of NH₃ and two alkanes, which it binds too weakly or not at all. In rev-vdW-DF2, 7 differences between them of over 0.2 eV (0.61 on average) were 25% off, and 100% had the right sign. So rev-vdW-DF2 missed our pass mark (0.2 eV and 25%, with differences under 50% off and 85% right in sign). Trends between faces are barely tested. No measured case had a halogen, a precursor or a large ligand, or was on Mo or a compound."], "this_network": {"fragments": 104, "steps": {"with a saddle": 141, "with no saddle on their lowest proposed path": 2, "with an estimated top": 3, "dropped, since a fragment of theirs falls apart by itself": 1}, "layers": 18}, "how_steps_are_given": "Each functional's list is the reaction energy and the barrier (electronic, in eV), and log10 of the rate constant per second at 200, 300 and 400 °C. All are for the bare face, and count from reactants that lie apart, so crowding changes them. A rate is the constant times each reactant's coverage, and a landing's is for one site at its dose's pressure. The bonds and the prefactor are rev-vdW-DF2's, and the prefactor goes with the electronic barrier at 300 °C. The lists of fastest steps rank only scissions, chosen transfers and desorption, and not additions or most other reverse steps, which may be faster.", "cycle": {"simulation": "rev-vdW-DF2's at 400 °C", "outcome": "no growth of NbSi2, with solid SiC favoured", "route": "A closed route for one unit of film, which doesn't run at any useful rate. It's pieced together from the commonest steps in any of that simulation's cycles, with a preference for taking up a co-reactant and for ordinary by-products.", "net": {"reaction": "NbCp(CO)4(g) + 2 SiCl4(g) + 29/6 H2(g) → NbSi2(s) + 5/3 CH3CCH(g) + 4 CO(g) + 8 HCl(g)", "electronic energy, and free energy at 200, 300 and 400 °C with each gas at 1 bar, in eV": {"rev-vdW-DF2": [10.42, 5.69, 4.74, 3.81], "r²SCAN+rVV10": [10.99, 6.26, 5.31, 4.38], "optB88-vdW": [10.91, 6.19, 5.24, 4.3], "RPBE": [9.14, 4.41, 3.46, 2.53]}, "agreement": "The functionals agree on the sign at 300 °C, where they differ by up to 1.85 eV, or 39% of its mean size.", "by_other_methods": {"about": "Enthalpy at 298 K, partly from measurement. The gases and the solid's free atoms are in each method, in Gaussians, with rev-vdW-DF2's vibrations. The atoms condense by their elements' measured enthalpies of sublimation (CRC Handbook, 2000), and a compound forms from its elements in rev-vdW-DF2. It has no spin–orbit coupling, whose lowering of a heavy atom would put deposition further downhill. No rate or simulation uses it. Against the tabulated enthalpies of 12 reductions of gaseous halides and oxides by H₂, the mean absolute error was 0.46 eV (20% of the mean size) in ωB97M-V, 0.55 (23%) in ωB97M(2) and 0.35 (15%) in CCSD(T). So ωB97M-V missed our pass mark (0.5 eV and 15%). On the 26 reactions by which the slabs' methods were checked, the mean absolute error was 0.72 eV (21% of the mean size) in ωB97M-V, 0.85 (25%) in ωB97M(2) and 0.32 (9.4%) in CCSD(T). On the 3 that burn ligands, the mean absolute error was 1.68 eV (2.7% of the mean size) in ωB97M-V, 1.68 (2.7%) in ωB97M(2) and 0.32 (2.1%) in CCSD(T) (on the 1 that gave a value). No scored case had Rh or Ir.", "enthalpy_at_25_°C_eV": {"CCSD(T)": 8.28, "ωB97M-V": 8.21, "ωB97M(2)": 8.67}}}, "doses": [{"dose": "NbCp(CO)4", "sum": "NbCp(CO)4(g) → Nb(cyclo[CCHCHCHCH])* + 4 CO(g) + 1/2 H2(g)", "steps": [{"step": "NbCp(CO)4(g) → NbCp(CO)4*", "rev-vdW-DF2": [-1.59, 0.0, 3.7, 3.6, 3.6], "r²SCAN+rVV10": [-1.74, 0.0, 3.7, 3.6, 3.6], "optB88-vdW": [-1.5, 0.0, 3.7, 3.6, 3.6], "RPBE": [0.58, 0.58, -9.5, -8.3, -7.4]}, {"step": "NbCp(CO)4* → NbCp(CO)3* + CO*", "rev-vdW-DF2": [-1.4, 0.34, 9.6, 10.2, 10.7], "r²SCAN+rVV10": [-1.46, 0.41, 8.8, 9.6, 10.1], "optB88-vdW": [-1.44, 0.34, 9.7, 10.3, 10.7], "RPBE": [-1.5, 0.34, 9.6, 10.2, 10.7], "bonds_at_the_saddle": "Nb–C 2.87 Å", "log10_prefactor": 13.2}, {"step": "NbCp(CO)3* → NbCp(CO)2* + CO*", "rev-vdW-DF2": [-0.62, 0.45, 8.9, 9.7, 10.2], "r²SCAN+rVV10": [-0.75, 0.46, 8.8, 9.6, 10.2], "optB88-vdW": [-0.55, 0.5, 8.3, 9.2, 9.8], "RPBE": [-0.55, 0.32, 10.3, 10.8, 11.2], "bonds_at_the_saddle": "Nb–O 3.18 Å", "log10_prefactor": 13.6}, {"step": "NbCp(CO)2* → NbCp(CO)* + CO*", "rev-vdW-DF2": [-0.51, 0.34, 9.1, 9.8, 10.2], "r²SCAN+rVV10": [-0.44, 0.44, 8.1, 8.9, 9.5], "optB88-vdW": [-0.52, 0.43, 8.1, 9.0, 9.5], "RPBE": [-0.46, 0.51, 7.4, 8.3, 9.0], "bonds_at_the_saddle": "Nb–C 2.37 Å", "log10_prefactor": 12.8}, {"step": "NbCp(CO)* → Nb(Cp)* + CO*", "note": "Its lowest proposed path had no saddle. Any further barrier is the height of a pose on that path over the lowest one.", "rev-vdW-DF2": [-0.18, 0.31, 10.2, 10.8, 11.3], "r²SCAN+rVV10": [-0.2, 0.31, 10.3, 10.9, 11.3], "optB88-vdW": [-0.08, 0.36, 9.7, 10.4, 10.9], "RPBE": [-0.82, 0.0, 13.0, 13.1, 13.1], "log10_prefactor": 13.6}, {"step": "Nb(Cp)* → Nb(cyclo[CCHCHCHCH])* + H*", "rev-vdW-DF2": [0.16, 1.55, -2.4, 0.1, 2.0], "r²SCAN+rVV10": [0.12, 1.67, -3.8, -1.0, 1.0], "optB88-vdW": [0.2, 1.66, -3.7, -0.9, 1.1], "RPBE": [0.36, 1.77, -4.8, -1.8, 0.3], "bonds_at_the_saddle": "C–H 1.71 Å", "log10_prefactor": 13.8}, {"step": "CO* → CO(g)", "times": "4", "rev-vdW-DF2": [1.41, 1.41, 1.3, 3.7, 5.4], "r²SCAN+rVV10": [1.46, 1.46, 0.8, 3.3, 5.1], "optB88-vdW": [1.37, 1.37, 1.7, 4.1, 5.8], "RPBE": [1.02, 1.02, 5.4, 7.2, 8.4], "log10_prefactor": 16.2}, {"step": "2 H* → H2*", "times": "1/2", "note": "Its top is the highest of several saddles.", "rev-vdW-DF2": [0.68, 1.35, -0.7, 1.9, 3.7], "r²SCAN+rVV10": [0.78, 1.51, -2.5, 0.4, 2.5], "optB88-vdW": [0.68, 1.31, -0.3, 2.2, 4.0], "RPBE": [0.61, 0.1, 2.6, 4.3], "bonds_at_the_saddle": "H–H 0.77 Å", "log10_prefactor": 13.7}, {"step": "H2* → H2(g)", "times": "1/2", "rev-vdW-DF2": [0.23, 0.23, 13.0, 13.1, 13.1], "r²SCAN+rVV10": [0.3, 0.3, 12.4, 12.8, 13.1], "optB88-vdW": [0.16, 0.16, 13.0, 13.1, 13.1], "RPBE": [0.02, 0.02, 13.0, 13.1, 13.1], "log10_prefactor": 15.1}]}, {"dose": "SiCl4", "sum": "2 SiCl4(g) → 2 SiCl* + 6 Cl*", "steps": [{"step": "SiCl4(g) → SiCl4*", "times": "2", "rev-vdW-DF2": [-0.41, 0.0, 4.8, 4.8, 4.7], "r²SCAN+rVV10": [-0.41, 0.0, 4.8, 4.8, 4.7], "optB88-vdW": [-0.52, 0.0, 4.8, 4.8, 4.7], "RPBE": [0.22, 0.22, -0.9, -0.2, 0.3]}, {"step": "SiCl4* → SiCl3* + Cl*", "times": "2", "rev-vdW-DF2": [-1.19, 0.45, 7.6, 8.4, 9.0], "r²SCAN+rVV10": [-1.1, 0.53, 6.7, 7.7, 8.4], "optB88-vdW": [-1.06, 0.5, 7.1, 8.0, 8.6], "RPBE": [-0.57, 0.76, 4.3, 5.7, 6.6], "bonds_at_the_saddle": "Si–Cl 2.17 Å", "log10_prefactor": 12.4}, {"step": "SiCl3* → SiCl2* + Cl*", "times": "2", "rev-vdW-DF2": [-0.39, 0.12, 11.2, 11.4, 11.6], "r²SCAN+rVV10": [-0.5, 0.15, 10.9, 11.1, 11.3], "optB88-vdW": [-0.38, 0.15, 10.9, 11.1, 11.3], "RPBE": [-0.44, 0.2, 10.4, 10.8, 11.0], "bonds_at_the_saddle": "Cl–Si 2.42 Å", "log10_prefactor": 12.5}, {"step": "SiCl2* → SiCl* + Cl*", "times": "2", "rev-vdW-DF2": [-0.88, 0.21, 10.2, 10.6, 10.9], "r²SCAN+rVV10": [-0.96, 0.3, 9.2, 9.8, 10.2], "optB88-vdW": [-0.76, 0.31, 9.1, 9.7, 10.1], "RPBE": [-0.69, 0.27, 9.6, 10.1, 10.4], "bonds_at_the_saddle": "Si–Cl 2.34 Å", "log10_prefactor": 12.4}]}, {"dose": "H2", "sum": "Nb(cyclo[CCHCHCHCH])* + 16/3 H2(g) + 2 SiCl* + 6 Cl* → NbSi2(s) + 5/3 CH3CCH(g) + 8 HCl(g)", "steps": [{"step": "Nb(cyclo[CCHCHCHCH])* → Nb* + cyclo[CCHCHCHCH]*", "note": "Its top is the highest of several saddles.", "rev-vdW-DF2": [1.46, 2.76, -15.9, -10.8, -7.2], "r²SCAN+rVV10": [1.2, 2.89, -17.2, -11.9, -8.2], "optB88-vdW": [1.45, 2.73, -15.5, -10.5, -7.0], "RPBE": [1.72, 2.91, -17.4, -12.1, -8.3], "bonds_at_the_saddle": "Nb–C 3.70 Å", "log10_prefactor": 13.5}, {"step": "cyclo[CCHCHCHCH]* → cyclo[CCCHCHCH]* + H*", "rev-vdW-DF2": [-0.41, 1.01, 4.5, 6.0, 7.1], "r²SCAN+rVV10": [-0.51, 1.19, 2.6, 4.5, 5.8], "optB88-vdW": [-0.38, 1.08, 3.8, 5.5, 6.6], "RPBE": [-0.28, 1.09, 3.7, 5.3, 6.6], "bonds_at_the_saddle": "C–H 1.56 Å", "log10_prefactor": 15.0}, {"step": "cyclo[CCCHCHCH]* → CHCHCHCC*", "rev-vdW-DF2": [-0.07, 1.82, -4.8, -1.5, 0.8], "r²SCAN+rVV10": [0.08, 2.07, -7.4, -3.7, -1.0], "optB88-vdW": [-0.06, 1.74, -3.9, -0.8, 1.4], "RPBE": [0.18, 1.68, -3.2, -0.2, 1.9], "bonds_at_the_saddle": "C–C 2.32 Å", "log10_prefactor": 14.5}, {"step": "CHCHCHCC* → CHCC* + C2H2*", "rev-vdW-DF2": [0.37, 1.68, -3.7, -0.7, 1.5], "r²SCAN+rVV10": [0.25, 1.77, -4.7, -1.5, 0.8], "optB88-vdW": [0.29, 1.68, -3.8, -0.7, 1.4], "RPBE": [0.23, 1.63, -3.1, -0.2, 1.9], "bonds_at_the_saddle": "C–C 2.24 Å", "log10_prefactor": 14.1}, {"step": "H2(g) → H2*", "times": "16/3", "rev-vdW-DF2": [-0.23, 0.0, 5.5, 5.3, 5.2], "r²SCAN+rVV10": [-0.3, 0.0, 5.8, 5.7, 5.7], "optB88-vdW": [-0.16, 0.0, 4.9, 4.8, 4.7], "RPBE": [-0.02, 0.0, 3.3, 3.5, 3.6]}, {"step": "C2H2* → 2 CH*", "times": "1/3", "rev-vdW-DF2": [-0.37, 0.76, 5.8, 7.1, 8.1], "r²SCAN+rVV10": [-0.37, 0.94, 3.9, 5.5, 6.7], "optB88-vdW": [-0.4, 0.82, 5.2, 6.7, 7.7], "RPBE": [-0.22, 0.94, 4.0, 5.6, 6.8], "bonds_at_the_saddle": "C–C 1.82 Å", "log10_prefactor": 13.9}, {"step": "C2H2* → CHC* + H*", "times": "2/3", "rev-vdW-DF2": [-0.17, 0.88, 5.1, 6.5, 7.5], "r²SCAN+rVV10": [-0.12, 1.09, 2.9, 4.7, 5.9], "optB88-vdW": [-0.15, 0.97, 4.1, 5.7, 6.8], "RPBE": [0.01, 1.08, 3.0, 4.8, 6.0], "bonds_at_the_saddle": "C–H 1.50 Å", "log10_prefactor": 14.2}, {"step": "SiCl* → Cl* + Si*", "times": "2", "rev-vdW-DF2": [-0.1, 0.69, 5.3, 6.6, 7.5], "r²SCAN+rVV10": [-0.1, 0.89, 3.1, 4.8, 5.9], "optB88-vdW": [-0.16, 0.71, 5.1, 6.4, 7.3], "RPBE": [0.0, 0.83, 3.8, 5.3, 6.4], "bonds_at_the_saddle": "Si–Cl 2.62 Å", "log10_prefactor": 12.6}, {"step": "CHC* → C2* + H*", "times": "2/3", "rev-vdW-DF2": [0.69, 1.63, -2.4, 0.4, 2.3], "r²SCAN+rVV10": [0.72, 1.78, -3.9, -0.9, 1.2], "optB88-vdW": [0.74, 1.67, -2.8, 0.0, 2.0], "RPBE": [0.78, 1.72, -3.3, -0.4, 1.7], "bonds_at_the_saddle": "C–H 1.58 Å", "log10_prefactor": 14.7}, {"step": "C2* + CH* → CHCC*", "times": "2/3", "rev-vdW-DF2": [-0.43, 0.94, 2.9, 4.6, 5.8], "r²SCAN+rVV10": [-0.39, 1.03, 1.9, 3.8, 5.2], "optB88-vdW": [-0.46, 0.93, 3.0, 4.7, 5.9], "RPBE": [-0.4, 0.99, 2.3, 4.2, 5.5], "bonds_at_the_saddle": "C–C 2.00 Å", "log10_prefactor": 12.9}, {"step": "H2* → 2 H*", "times": "16/3", "note": "Its top is the highest of several saddles.", "rev-vdW-DF2": [-0.68, 0.67, 6.6, 7.8, 8.7], "r²SCAN+rVV10": [-0.78, 0.73, 6.0, 7.3, 8.3], "optB88-vdW": [-0.68, 0.63, 7.0, 8.2, 9.1], "RPBE": [-0.61, 0.65, 6.8, 8.0, 8.9], "bonds_at_the_saddle": "H–H 0.77 Å", "log10_prefactor": 13.7}, {"step": "CHCC* + H* → CH2CC*", "times": "5/3", "rev-vdW-DF2": [0.15, 0.98, 2.0, 3.8, 5.1], "r²SCAN+rVV10": [0.19, 1.12, 0.5, 2.5, 4.0], "optB88-vdW": [0.2, 1.08, 1.0, 3.0, 4.3], "RPBE": [0.13, 0.99, 1.9, 3.7, 5.0], "bonds_at_the_saddle": "C–H 1.66 Å", "log10_prefactor": 12.4}, {"step": "CH2CC* + H* → CH3CC*", "times": "5/3", "rev-vdW-DF2": [-0.23, 0.95, 3.5, 5.3, 6.5], "r²SCAN+rVV10": [-0.21, 1.01, 2.8, 4.7, 6.0], "optB88-vdW": [-0.32, 0.93, 3.7, 5.4, 6.6], "RPBE": [-0.52, 0.84, 4.7, 6.2, 7.3], "bonds_at_the_saddle": "C–H 1.68 Å", "log10_prefactor": 13.6}, {"step": "CH3CC* + H* → CH3CCH*", "times": "5/3", "rev-vdW-DF2": [0.16, 0.0, 2.3, 3.9], "r²SCAN+rVV10": [0.11, 1.43, -1.6, 1.0, 2.8], "optB88-vdW": [0.14, 1.37, -1.0, 1.5, 3.2], "RPBE": [-0.04, 1.33, -0.6, 1.8, 3.5], "bonds_at_the_saddle": "C–H 1.48 Å", "log10_prefactor": 13.5}, {"step": "CH3CCH* → CH3CCH(g)", "times": "5/3", "rev-vdW-DF2": [2.55, 2.55, -8.7, -4.1, -0.9], "r²SCAN+rVV10": [2.81, 2.81, -11.5, -6.5, -2.9], "optB88-vdW": [2.5, 2.5, -8.2, -3.7, -0.6], "RPBE": [1.76, 1.76, -0.3, 2.8, 5.0], "log10_prefactor": 18.3}, {"step": "Cl* + H* → HCl*", "times": "8", "rev-vdW-DF2": [1.67, 1.72, -4.6, -1.4, 0.9], "r²SCAN+rVV10": [1.86, 1.88, -6.3, -2.8, -0.3], "optB88-vdW": [1.62, 1.7, -4.4, -1.2, 1.0], "RPBE": [1.36, 1.48, -2.0, 0.8, 2.7], "bonds_at_the_saddle": "Cl–H 1.36 Å", "log10_prefactor": 13.7}, {"step": "HCl* → HCl(g)", "times": "8", "rev-vdW-DF2": [0.23, 0.23, 11.8, 12.1, 12.3], "r²SCAN+rVV10": [0.23, 0.23, 11.9, 12.1, 12.3], "optB88-vdW": [0.27, 0.27, 11.4, 11.8, 12.0], "RPBE": [-0.02, 0.0, 13.0, 13.1, 13.1], "log10_prefactor": 14.1}, {"step": "Nb* → Nb(s)", "reaction_energy_eV": {"rev-vdW-DF2": -0.3, "r²SCAN+rVV10": 0.05, "optB88-vdW": -0.34, "RPBE": -0.16}}, {"step": "1/2 Nb(s) + Si* → 1/2 NbSi2(s)", "times": "2", "reaction_energy_eV": {"rev-vdW-DF2": -0.68, "r²SCAN+rVV10": -0.78, "optB88-vdW": -0.56, "RPBE": -0.66}}]}]}, "competing_reactions": {"fastest_steps_of_each_reactant_and_ligand": {"NbCp(CO)4*": [{"step": "NbCp(CO)4* → NbCp(CO)3* + CO*", "values": "as above"}, {"step": "NbCp(CO)4* → NbCp(CO)4(g)", "rev-vdW-DF2": [1.59, 1.59, 3.0, 5.9, 7.9], "r²SCAN+rVV10": [1.74, 1.74, 1.4, 4.6, 6.8], "optB88-vdW": [1.5, 1.5, 4.0, 6.7, 8.6], "RPBE": [-0.58, 0.0, 13.0, 13.1, 13.1], "log10_prefactor": 19.9}, {"step": "NbCp(CO)4* → Nb(cyclo[CCHCHCHCH])(CO)4* + H*", "note": "Its top isn't a converged saddle, but is held where a learned potential's was.", "rev-vdW-DF2": [-0.29, 0.8, 4.7, 5.9, 6.7], "r²SCAN+rVV10": [-0.35, 0.93, 3.4, 4.8, 5.8], "optB88-vdW": [-0.32, 0.9, 3.6, 5.0, 6.0], "RPBE": [0.15, 1.2, 0.5, 2.4, 3.8], "log10_prefactor": 13.0}], "SiCl4*": [{"step": "SiCl4* → SiCl4(g)", "rev-vdW-DF2": [0.41, 0.41, 12.0, 12.5, 12.9], "r²SCAN+rVV10": [0.41, 0.41, 11.9, 12.5, 12.8], "optB88-vdW": [0.52, 0.52, 10.8, 11.6, 12.1], "RPBE": [-0.22, 0.0, 13.0, 13.1, 13.1], "log10_prefactor": 16.1}, {"step": "SiCl4* → SiCl3* + Cl*", "values": "as above"}], "H2*": [{"step": "H2* → H2(g)", "values": "as above"}, {"step": "H2* → 2 H*", "values": "as above"}], "(Cp)*": [{"step": "(Cp)* → cyclo[CCHCHCHCH]* + H*", "rev-vdW-DF2": [-0.51, 0.97, 4.5, 6.1, 7.2], "r²SCAN+rVV10": [-0.63, 1.01, 4.1, 5.7, 6.9], "optB88-vdW": [-0.46, 0.99, 4.3, 5.9, 7.1], "RPBE": [-0.25, 0.86, 5.7, 7.1, 8.1], "bonds_at_the_saddle": "C–H 1.53 Å", "log10_prefactor": 14.6}, {"step": "(Cp)* → CHCHCHCHCH*", "rev-vdW-DF2": [-0.32, 1.23, 0.1, 2.3, 3.8], "r²SCAN+rVV10": [-0.26, -0.3, 1.9, 3.5], "optB88-vdW": [-0.27, 1.32, -0.9, 1.5, 3.1], "RPBE": [0.07, 1.54, -3.2, -0.4, 1.5], "bonds_at_the_saddle": "C–C 2.03 Å", "log10_prefactor": 13.1}], "CO*": [{"step": "CO* → CO(g)", "values": "as above"}, {"step": "CO* → C* + O*", "rev-vdW-DF2": [-1.03, 1.04, 1.1, 2.9, 4.2], "r²SCAN+rVV10": [-1.07, 1.14, 0.1, 2.1, 3.5], "optB88-vdW": [-1.15, 1.02, 1.3, 3.1, 4.4], "RPBE": [-0.53, 1.43, -3.0, -0.5, 1.3], "bonds_at_the_saddle": "C–O 1.76 Å", "log10_prefactor": 12.1}]}, "the_precursor_alone": {"about": "One dose and purge of the precursor on the clean face at 400 °C, in rev-vdW-DF2's simulation.", "gases_given_off_less_taken_up_per_nm2": {"CO(g)": 10, "NbCp(CO)4(g)": -2.6, "H2(g)": 1.3}, "left_on_each_nm2": {"Nb(cyclo[CCHCHCHCH])*": 2.6, "Si*": 2.0, "O*": 0.053}, "one_of_its_routes": "NbCp(CO)4(g) → Nb(cyclo[CCHCHCHCH])* + 4 CO(g) + 1/2 H2(g)", "steps": [{"step": "NbCp(CO)4(g) → NbCp(CO)4*", "values": "as above"}, {"step": "NbCp(CO)4* → NbCp(CO)3* + CO*", "values": "as above"}, {"step": "NbCp(CO)3* → NbCp(CO)2* + CO*", "values": "as above"}, {"step": "NbCp(CO)2* → NbCp(CO)* + CO*", "values": "as above"}, {"step": "NbCp(CO)* → Nb(Cp)* + CO*", "values": "as above"}, {"step": "Nb(Cp)* → Nb(cyclo[CCHCHCHCH])* + H*", "values": "as above"}, {"step": "CO* → CO(g)", "times": "4", "values": "as above"}, {"step": "2 H* → H2*", "times": "1/2", "values": "as above"}, {"step": "H2* → H2(g)", "times": "1/2", "values": "as above"}]}, "by_thermodynamics": {"about": "Each reactant's most favourable overall reaction by itself or with the film, whatever its rate, among the calculated solids and this network's gases, by rev-vdW-DF2's free energy at 300 °C.", "NbCp(CO)4": {"reaction": "10/3 NbSi2(s) + NbCp(CO)4(g) → 2 SiO2(s) + 13/3 NbC(s) + 14/3 SiC(s) + 5/2 H2(g)", "electronic energy, and free energy at 200, 300 and 400 °C with each gas at 1 bar, in eV": {"rev-vdW-DF2": [-14.26, -14.57, -14.5, -14.44], "r²SCAN+rVV10": [-15.83, -16.14, -16.07, -16.01], "optB88-vdW": [-15.47, -15.78, -15.72, -15.66], "RPBE": [-9.49, -9.8, -9.73, -9.67]}, "agreement": "The functionals agree on the sign at 300 °C, where they differ by up to 6.34 eV, or 45% of its mean size."}, "SiCl4": "none", "H2": "none"}, "decomposition_in_the_gas": {"method": "Single points in Gaussian bases in our DFT code, on PBE0-D3(BJ) structures, for the single steps that a search with the learned potential OrbMol-v2 found likeliest. Saddles have transition-state theory's rates, and bonds that break without one a ceiling, from rejoining at every collision. The rates are for 10 Pa of the vapour in 100 Pa of N2, and are forward ones alone, so less is lost where the products rejoin. Surfaces, chains and routes of several steps aren't counted, and can be far faster. Against 5 measured rates of silanes' and aluminium alkyls' eliminations at high pressure, the rates were off by a mean factor of 18.1 in ωB97M-V, 19.8 in PBE0-D3(BJ) and 86.0 in r²SCAN-D4. As free-energy barriers, in ωB97M-V, 8 differences between them of over 0.2 eV (0.68 on average) were 29% off, and 100% had the right sign. So ωB97M-V missed our pass mark (tenfold, with differences under 50% off and 85% right in sign). No transition metal's rate was checked, nor the slowing at low pressure. These rates aren't in the simulation.", "NbCp(CO)4": {"fastest_at_400_°C": "NbCp(CO)4 → NbCp(CO)3 + CO", "doubts": ["Some of these results are doubtful; see the notes after them."], "log10 of a ceiling on the calculated channels' forward rate per second at 200, 300 and 400 °C": {"ωB97M-V": [1.4, 4.4, 5.9], "PBE0-D3(BJ)": [-3.1, 0.7, 3.5], "r²SCAN-D4": [-4.2, -0.1, 2.7], "ωB97M(2)": [-2.1, 1.6, 4.2], "CCSD(T)": [-1.4, 2.2, 4.6]}, "notes_on_the_results": {"doubts": ["The fastest channel, NbCp(CO)4 → NbCp(CO)3 + CO, needs a change of spin, so its real rate may be lower by many powers of ten.", "ωB97M-V's energy of NbCp(CO)4 → NbCp(CO)3 + CO is 26 kJ/mol below CCSD(T)'s 198 (both electronic), so the main value is unsure."]}}, "SiCl4": {"fastest_at_400_°C": "SiCl4 → SiCl3 + Cl", "log10 of a ceiling on the calculated channels' forward rate per second at 200, 300 and 400 °C": {"ωB97M-V": [-33.7, -25.2, -19.3], "PBE0-D3(BJ)": [-31.8, -23.6, -18.0], "r²SCAN-D4": [-31.6, -23.5, -17.9], "ωB97M(2)": [-33.3, -24.9, -19.1], "CCSD(T)": [-32.7, -24.4, -18.6]}}, "H2": {"fastest_at_400_°C": "H2 → 2 H", "log10 of a ceiling on the calculated channels' forward rate per second at 200, 300 and 400 °C": {"ωB97M-V": [-39.8, -31.6, -25.8], "PBE0-D3(BJ)": [-38.0, -30.1, -24.5], "r²SCAN-D4": [-39.4, -31.3, -25.6], "ωB97M(2)": [-39.8, -31.6, -25.8], "CCSD(T)": [-40.2, -31.9, -26.1]}}}}, "simulated_growth": {"about": "Simulated every 25 °C. Growth is the metal's atoms a nm² in the last cycle, and counts from 0.15. It's unlimited, as in chemical vapour deposition, if it's over 30 or if a dose of the precursor by itself still deposits over a quarter as much after 200 to 1,900 s of it, on the shared steps, which lack any traps or routes that this cycle's add. That deposit may then still be changing, by tenfold or more. What one reactant deposits otherwise is named at about that share, and etching is a net loss of the metal. Such rates assume an endless supply of gas. Self-limited growth needn't be saturated, since the cycle may clear the residues that stop a reactant by itself. A window is where growth is self-limited, the metal's share of the deposit is within 9 at.% of the film's, the precursor doesn't go on depositing with its residues, and no foreign solid is named. One is named only if it's favoured at the end of every dose (in unlimited growth, of the precursor's), among the elements and the incomplete set of compounds, nearly all binary, that were calculated. The face also has to hold over one atom a nm² of each of its foreign elements, even if only in whole ligands, so a solid may be favoured within a window too. Of several, the one that gains most for each of its atoms is named, though another may be more stable. All four functionals put every checked deposition from a halide, a carbonyl or RuO4 too far uphill, by about half of its enthalpy's mean size, so a lack of growth, or etching, may be false even where they agree.", "doubt": "The precursor's carbon has no sink in the model's main runs, so any that stays shuts the face, and limits the growth by assumption. A lack of deposition by the precursor alone, or a window's upper end, is therefore no sign that it's stable. In the other limit, if its carbon can also become graphite with no barrier, which may be too easy, the precursor alone first goes on depositing at 650 °C in rev-vdW-DF2. Only bare C atoms and chains become graphite, so any other fragments can jam the face, and delay that by over 100 K. Near or below the simulated amounts of Nb(Cp)* and Si*, DFT's layers rebuild the face or react, so their saturation is unsure, and a real face may go on reacting.", "rev-vdW-DF2": {"outcomes": {"50 °C": "no growth of NbSi2, with solid C favoured", "75 to 425 °C": "no growth of NbSi2, with solid SiC favoured", "450 to 500 °C": "no growth of NbSi2, with solid NbC favoured", "525 to 625 °C": "etching, with solid NbC favoured", "650 °C": "etching, with solid NbC favoured; a dose converts or removes nearly all of the main solid within reach, so the amounts may depend on that assumed depth"}, "°C": [100, 150, 200, 250, 300, 350, 400], "Nb in a cycle": [0, 0, 0, 0, 0, 0, 0], "Si in a cycle": [0, 0, 0, 0, 0, 0, 0], "Nb from the precursor alone, with no sink for its carbon": [0, 0, 0, 0, 0, 0, 0], "Nb from the precursor alone, if its residues can form solids, and its carbon graphite, with no barrier": [0, 0, 0, 0, 0, 0, 0], "C left in broken ligands by its first dose": [0, 0.0062, 0.33, 5.2, 12, 13, 13], "at_400_°C_where_the_cycles_give_no_growth": {"left_on_each_nm2": {"Si*": 6.7, "Nb(cyclo[CCHCHCHCH])*": 2.7, "O*": 0.053}, "most_limiting_step": "The face is still slowly filling with C, of which the doses remove less than they bring."}}, "r²SCAN+rVV10": {"outcomes": {"50 to 75 °C": "no growth of NbSi2, with solid C favoured", "100 to 550 °C": "no growth of NbSi2, with solid SiC favoured", "575 to 625 °C": "no growth of NbSi2, with solid NbC favoured", "650 °C": "etching, with solid NbC favoured"}, "°C": [100, 150, 200, 250, 300, 350, 400], "Nb in a cycle": [0, 0, 0, 0, 0, 0, 0], "Si in a cycle": [0, 0, 0, 0, 0, 0, 0], "Nb from the precursor alone, with no sink for its carbon": [0, 0, 0, 0, 0, 0, 0], "Nb from the precursor alone, if its residues can form solids, and its carbon graphite, with no barrier": [0, 0, 0, 0, 0, 0, 0], "C left in broken ligands by its first dose": [0, 0, 0.016, 0.53, 6.1, 12, 13], "at_400_°C_where_the_cycles_give_no_growth": {"left_on_each_nm2": {"Si*": 5.9, "Nb(cyclo[CCHCHCHCH])*": 2.6}, "most_limiting_step": "The face is still slowly filling with C, of which the doses remove less than they bring."}}, "optB88-vdW": {"outcomes": {"50 °C": "no growth of NbSi2, with solid C favoured", "75 to 375 °C": "no growth of NbSi2, with solid SiC favoured", "400 to 450 °C": "no growth of NbSi2, with solid NbC favoured", "475 to 525 °C": "etching, with solid NbC favoured", "550 to 575 °C": "etching, with solid NbC favoured; a dose converts or removes nearly all of the main solid within reach, so the amounts may depend on that assumed depth", "600 to 650 °C": "etching, with solid C favoured; a dose converts or removes nearly all of the main solid within reach, so the amounts may depend on that assumed depth"}, "°C": [100, 150, 200, 250, 300, 350, 400], "Nb in a cycle": [0, 0, 0, 0, 0, 0, 0], "Si in a cycle": [0, 0, 0, 0, 0, 0, 0], "Nb from the precursor alone, with no sink for its carbon": [0, 0, 0, 0, 0, 0, 0], "Nb from the precursor alone, if its residues can form solids, and its carbon graphite, with no barrier": [0, 0, 0, 0, 0, 0, 0], "C left in broken ligands by its first dose": [0, 0, 0.02, 0.65, 7.2, 13, 13], "at_400_°C_where_the_cycles_give_no_growth": {"left_on_each_nm2": {"Nb(cyclo[CCHCHCHCH])*": 2.6, "Si*": 2.4, "Cl*": 0.4, "O*": 0.066}}}, "RPBE": {"outcomes": {"50 to 650 °C": "no growth of NbSi2"}, "°C": [100, 150, 200, 250, 300, 350, 400], "Nb in a cycle": [0, 0, 0, 0, 0, 0, 0], "Si in a cycle": [0, 0, 0, 0, 0, 0, 0], "Nb from the precursor alone, with no sink for its carbon": [0, 0, 0, 0, 0, 0, 0], "Nb from the precursor alone, if its residues can form solids, and its carbon graphite, with no barrier": [0, 0, 0, 0, 0, 0, 0], "C left in broken ligands by its first dose": [0, 0, 0, 0, 0, 0, 0], "at_400_°C_where_the_cycles_give_no_growth": {"left_on_each_nm2": {"Si*": 2.0}}}, "rev-vdW-DF2, if every adsorbate crowds every other": {"50 to 75 °C": "no growth of NbSi2, with solid C favoured", "100 to 200 °C": "no growth of NbSi2, with solid SiC favoured", "225 °C": "no growth of NbSi2, with solid C favoured", "250 to 325 °C": "no growth of NbSi2, with solid SiC favoured", "350 to 475 °C": "no growth of NbSi2, with solid C favoured", "500 to 575 °C": "no growth of NbSi2, with solid NbC favoured", "600 °C": "no growth of NbSi2, with solid Nb6C5 favoured", "625 to 650 °C": "self-limited growth, off the film's composition, with solid Nb6C5 favoured"}, "rev-vdW-DF2, if a metal atom can join or leave the film with one halogen, as at a kink": {"50 °C": "no growth of NbSi2, with solid C favoured", "75 to 425 °C": "no growth of NbSi2, with solid SiC favoured", "450 to 500 °C": "no growth of NbSi2, with solid NbC favoured", "525 to 625 °C": "etching, with solid NbC favoured", "650 °C": "etching, with solid NbC favoured; a dose converts or removes nearly all of the main solid within reach, so the amounts may depend on that assumed depth"}}, "one_simulated_cycle": {"about": "Cycle 100 of rev-vdW-DF2's simulation at 400 °C, on each nm². Only the largest amounts are given.", "doses": [{"dose": "NbCp(CO)4", "gases_given_off_less_taken_up": {}, "left_after_its_purge": {"Si*": 6.7, "Nb(cyclo[CCHCHCHCH])*": 2.7, "O*": 0.053}, "change_in_solids": {}}, {"dose": "SiCl4", "gases_given_off_less_taken_up": {"SiCl4(g)": -0.012}, "left_after_its_purge": {"Si*": 6.6, "Nb(cyclo[CCHCHCHCH])*": 2.7, "O*": 0.053}, "change_in_solids": {}}, {"dose": "H2", "gases_given_off_less_taken_up": {"HCl(g)": 0.034, "H2(g)": -0.024}, "left_after_its_purge": {"Si*": 6.7, "Nb(cyclo[CCHCHCHCH])*": 2.7, "O*": 0.053}, "change_in_solids": {}}]}, "simulated_window_up_to_400_°C": {"rev-vdW-DF2": "none", "r²SCAN+rVV10": "none", "optB88-vdW": "none", "RPBE": "none", "agreement": "No functional has one.", "rev-vdW-DF2, if every adsorbate crowds every other": "none", "rev-vdW-DF2, if a metal atom can join or leave the film with one halogen, as at a kink": "none"}}